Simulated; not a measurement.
{"formula": "LiBi(CO3)2", "space_group": "R-3", "property": "refractive index and optical absorption", "method": {"name": "r²SCAN by independent particles, moved to HSE06's gap, without excitons, local fields, phonons or spin–orbit coupling", "program": "dft", "known_error": "In our tests on 54 crystals with direct gaps over 1.2 eV, it missed the refractive index measured below the gap by 3% on average, while Abbe numbers were about a quarter too high, and absorption near the edge was often only half the measured."}, "notes": ["Local fields, which are strong in a molecule or a molecular ion, would lower the index most along its bonds, and can halve the birefringence, though they hardly changed a carbonate's.", "The onsets share the error of HSE06's gap. In our tests on 56 compounds of Tl, Pb or Bi, HSE06 without spin–orbit coupling missed the measured gap by 0.5 eV on average, and was usually too wide.", "Coordinates of k are in the reciprocal axes of the conventional cell.", "The remaining notes are on the crystal's structure and ground state.", "With spin–orbit coupling a gap in r²SCAN is usually too narrow, so it needn't be nearer the real one than the gap without."], "caution": "Some of these results are doubtful; see the notes after them.", "values": {"refractive_index_at_long_wavelengths": 1.91, "electronic_permittivity": 3.67, "refractive_index_at_589_nm": 1.96, "refractive_index_at_589_nm_by_polarisation": {"across c": 2.04, "along c": 1.78}, "birefringence_at_long_wavelengths": 0.235, "birefringence_at_589_nm": 0.254, "abbe_number": 30, "onset_of_direct_absorption_at_1_per_μm_eV": 5.35, "onset_above_band_gap_eV": 0.18, "onset_of_direct_absorption_at_10_per_μm_eV": 5.36, "direct_absorption_at_589_nm_per_μm": 0, "efficiency_of_an_ideal_solar_cell_0.5_μm_thick_by_direct_absorption_percent": 0.0}, "structure": {"cell": {"a": 4.887, "c": 15.904}, "sites": [["Li", "3a", 0, 0, 0], ["Bi", "3b", 0, 0, 0.5], ["C", "6c", 0, 0, 0.2541], ["O", "18f", 0.0391, 0.2806, 0.7467]], "relaxed_in": "r²SCAN", "starting_structure": "a calculated one, made by putting other elements into a structure from the Materials Project or the Crystallography Open Database and relaxing it with the learned potential PET-OMat"}, "ground_state": {"method": "r²SCAN", "program": "dft", "energy_above_hull_meV_per_atom": 0, "magnetic_order": "none"}, "notes_on_the_results": {"notes": ["Every transition is moved up by 0.90 eV, which makes the least direct gap 5.35 eV, as in HSE06. The band gap in HSE06 is 5.18 eV, and without phonons nothing is absorbed between the two.", "The transition across r²SCAN's least direct gap, at a point near k = (0.02, 0.36, 1.33), is allowed: its Kane energy 2|p|²/m is 1.43 eV, as a mean over polarisations (2.0 across c and 0.26 along c).", "Up to 12 eV, the mean ε₂, smoothed by 0.1 eV, has 7 peaks, of which the lowest in energy and the most prominent are 3.3 at 5.5 eV, 5.6 at 6.3 eV, 5.1 at 7.3 eV and 5.5 at 8.7 eV.", "Spin–orbit coupling, which is left out, narrows the least direct gap by 0.94 eV, and may move the onsets by as much.", "The remaining notes are on the crystal's structure and ground state.", "Without spin–orbit coupling, a wide gap in r²SCAN of an oxide of Bi is typically within about 10% of the measured edge of absorption."]}, "run_times": {"this_property": ["HSE06 single point with band energies (10 atoms, 4×4×4 k-mesh, bands at 3 k-points): 12 s on 16 vCPUs (AMD EPYC).", "r²SCAN single point with independent-particle optics (10 atoms, 196 k-points, 58 bands, k·p interpolation between the k-points): 17 s on 4 vCPUs (AMD EPYC).", "r²SCAN single point with independent-particle optics (10 atoms, 196 k-points, 1 k-point for the optics, 17 empty bands): 7 s on 4 vCPUs (AMD EPYC).", "Together these used 4.8 vCPU-minutes."]}}